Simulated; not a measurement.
{"formula": "Hf6PtZn5", "space_group": "Immm", "property": "Bader charges", "method": {"name": "r²SCAN, with Bader's analysis of the density", "program": "our DFT code", "known_error": "In our tests on over 100 crystals, our DFT code's and VASP's mean charges of an element differed by 0.01 e in the median, and by about 0.3 e at most, in perchlorates, where our DFT code's match a calculation with all the electrons."}, "notes": ["Sites are numbered by element in the order of the structure's list, and are given only where an element's atoms differ by 0.05 e or more.", "A Bader charge is not an oxidation state: in a salt it's usually smaller, and in an alloy it also counts how the atoms share the space.", "Our own script averages the atoms' charges, and gives any maximum of the density on a bond between two like atoms of a non-metal or metalloid to those atoms.", "Electrons between the atoms, as in an electride, count as an atom's unless the density has a maximum there.", "The values leave out spin–orbit coupling."], "values": {"mean_charges_e": {"Hf": 1.21, "Pt": -2.27, "Zn": -1.0}, "charges_of_unlike_sites_e": {"Hf1": 1.31, "Hf2": 1.17, "Zn1": -0.92, "Zn2": -0.93, "Zn3": -1.12}, "mean_basin_volumes_Å3": {"Hf": 15.9, "Pt": 25.8, "Zn": 18.4}}, "structure": {"cell": {"a": 4.677, "b": 6.466, "c": 14.103}, "sites": [["Hf", "4g", 0, 0.2512, 0], ["Hf", "8l", 0, 0.2495, 0.3332], ["Pt", "2b", 0, 0.5, 0.5], ["Zn", "2c", 0.5, 0.5, 0], ["Zn", "4i", 0, 0, 0.1698], ["Zn", "4j", 0.5, 0, 0.3326]], "relaxed_in": "r²SCAN", "starting_structure": "a calculated one from the Alexandria database"}, "ground_state": {"method": "r²SCAN", "program": "our DFT code", "energy_above_hull_meV_per_atom": 71, "magnetic_order": "none"}, "run_times": {"this_property": ["Our DFT code, r²SCAN single point with Bader charges (12 atoms, 480 k-points): 33 s on 16 vCPUs (Intel Xeon)."]}}